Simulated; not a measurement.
{"formula": "La2PdP2", "space_group": "P6_3/mmc", "property": "optical response and colour of a metal", "method": {"name": "r²SCAN", "program": "dft", "known_error": "In our tests on 21 metals, its reflectance near 633 nm missed the measured one by 4 percentage points in the median, but by 19 to 28 in copper, TiN and AuAl₂, and in an earlier test by 38 in VN."}, "notes": ["The spectrum is that of independent particles, without local fields or spin–orbit coupling. The free electrons' damping isn't calculated, but taken as 0.1 eV. The transitions between bands are smeared by 0.1 eV, and their lifetimes, which would smooth peaks and dips, are left out.", "A reflectance is a flat surface's at normal incidence, and the colour is that of its mirror reflection in daylight. They and ε are means over polarisations. The film is free-standing and has that mean ε, and the sunlight is AM1.5G. The sphere is far smaller than the wavelength, and a value for a range is a mean over photon energy. The dip is the lowest clear local minimum from 390 to 750 nm, and its place is only rough.", "r²SCAN misplaces the f levels of La, so the transitions from or to them are unreliable."], "caution": "Some of these results are doubtful; see the notes after them.", "structure": {"cell": {"a": 4.28, "c": 15.035}, "sites": [["La", "4f", "1/3", "2/3", 0.6169], ["Pd", "2b", 0, 0, 0.25], ["P", "2a", 0, 0, 0], ["P", "2c", "1/3", "2/3", 0.25]], "relaxed_in": "r²SCAN", "starting_structure": "a calculated one, made by putting other elements into a structure from the Materials Project or the Crystallography Open Database and relaxing it with the learned potential PET-OMat"}, "values": {"unscreened_plasma_energy_of_free_electrons_eV": null, "polarisation_of_plasmon_and_onset": "none, as they are those of the mean ε", "lowest_plasmon_eV": null, "interband_onset_eV": null, "reflectance_percent": {"450 nm": 36, "550 nm": 37, "633 nm": 41, "650 nm": 42}, "permittivity_at_633_nm": {"ε1": 6.5, "ε2": 13}, "dip_in_reflectance": {"wavelength_nm": 420, "reflectance_percent": 32}, "interband_ε2": {"0.5 eV": 0.56, "0.75 eV": 0.15, "1 eV": 3.3, "1.25 eV": 14, "1.5 eV": 13, "2 eV": 12, "3 eV": 8.0, "5 eV": 7.2}, "colour_CIELAB": {"L*": 68, "a*": 1, "b*": 2, "C*": 3}, "sunlight_absorbed_by_an_opaque_piece_percent": 61, "daylight_through_a_10_nm_film_percent": 39, "width_of_hyperbolic_range_eV": 0.07, "absorption_of_a_small_sphere_in_water_um2_per_um3": {"400 to 700 nm": 12, "700 to 1350 nm": 3.6}, "mean_interband_ε2_from_800_to_2500_nm": 6.5}, "ground_state": {"method": "r²SCAN", "program": "dft", "energy_above_hull_meV_per_atom": 1, "magnetic_order": "none"}, "notes_on_the_results": {"notes": ["In this method it is a semimetal, whose few free carriers depend on how the Fermi level is smeared. Their plasma energy comes out about 1.5 eV (1.7 across c and 0.8 along c), which is too rough to count as a value, and the plasmon gets none either.", "Up to 8 eV, the mean ε₂ of the transitions between bands has local peaks of 14 at 1.4 eV, 12 at 3.7 eV and 8.5 at 5.9 eV. It is already over 1 at 0.3 eV, the lowest energy that is looked at, so no onset is given. But it falls under 1 higher up. Counting only energies below 5 eV, it stays there longest from 0.47 eV, and that stretch ends at 0.87 eV.", "At 633 nm, by axis, ε is 8.6 + 9.6i across c and 2.3 + 19i along c. Depending on the polarisation, it reflects 36% across c and 51% along c, a contrast of 15 points.", "The absorption of a small sphere of it in water has no strong, clear peak between 0.5 and 5 eV, but rises to 52 μm² per μm³ by 5 eV. The sphere's plasmon needs ε₁ near −3.5 and a small ε₂.", "From 0.34 eV to 0.41 eV the crystal is hyperbolic: ε₁ is negative for one polarisation and positive for another, and in both larger in size than ε₂. The loss matters least at 0.40 eV, where ε is −9.1 + 8.7i across c and 12 + 0.98i along c. Its lower end is set by the negative ε₁, and just beyond it ε is −17 + 17i across c. Its upper end is set by the negative ε₁, and just beyond it ε is −6.9 + 7.1i across c."]}, "run_times": {"this_property": ["r²SCAN single point with independent-particle optics (10 atoms, 300 k-points, 125 empty bands): 35 min on 4 vCPUs (AMD EPYC)."]}}